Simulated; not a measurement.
{"formula": "LuAgSe2", "space_group": "P-3m1", "property": "relaxed structure and formation energy", "method": {"name": "r²SCAN", "program": "dft", "known_error": "On compounds other than oxides and halides in our tests, it missed measured formation enthalpies by 0.06 eV per atom and volumes by 1.6% on average. Its competing phases and elements may have used any of our builds. Put on one zero, their energies agreed within 0.13 meV per atom in nine of ten, but about one magnetic run in fifty ended in another state."}, "notes": ["A learned potential took the relaxation's first steps, and DFT finished it. No distortion of lower symmetry was looked for, except any that an order of spins or orbitals brings, so the crystal may be unstable against one.", "The hull is built from a list of measured and predicted phases of these elements, in the same method. Most of those were relaxed by a learned potential and then loosely by DFT, which in a few left the potential's cell as it was.", "In our tests the cohesive energies of 22 transition metals missed by 0.4 eV per atom on average, and a compound carries its elements' errors in proportion.", "The formation energy is relative to fcc Ag, hcp Lu (ferromagnetic in r²SCAN, unlike the real metal; the moments lower that metal by about 25 meV per Lu atom) and trigonal Se.", "r²SCAN puts Cu's and Ag's filled d levels too high, so such a compound's gap is typically 0.6 to 1.1 eV too narrow, and can close."], "values": {"formation_energy_eV_per_atom": -1.35, "energy_above_hull_meV_per_atom": 10, "cohesive_energy_eV_per_atom": 4.41, "band_gap_eV": 1.57, "gap_is_direct": false, "least_direct_gap_eV": 2.03, "density_g_per_cm3": 7.87, "volume_Å3_per_atom": 23.24, "magnetic_order": "none", "dimensions_of_bonding": 3, "is_polar": false, "nearest_neighbours_Å": {"Lu–Se": 2.81, "Ag–Se": 2.9}, "neighbours": {"Ag": "6 Se at 2.90 Å and 2 Lu at 3.34 Å [AgSe₆ octahedron]", "Lu": "6 Se at 2.81 Å and 2 Ag at 3.34 Å [LuSe₆ octahedron]", "Se": "3 Lu at 2.81 Å and 3 Ag at 2.90 Å"}, "lowest_mixture_of_other_formulas": [{"formula": "Lu2Se3", "space_group": "Fddd", "share_of_atoms": 0.625, "formation_energy_eV_per_atom": -2.096, "structure_is_from": "the Materials Project"}, {"formula": "Ag2Se", "space_group": "P2_12_12_1", "share_of_atoms": 0.375, "formation_energy_eV_per_atom": -0.132, "structure_is_from": "the Materials Project"}], "energy_above_that_mixture_meV_per_atom": 10}, "measured": ["Measured on AgLuSe2 (orthorhombic, AgErSe2 type, P212121): density 7.64 g/cm³ (X-ray density)."], "structure": {"cell": {"a": 4.01, "c": 6.676}, "sites": [["Ag", "1a", 0, 0, 0], ["Lu", "1b", 0, 0, 0.5], ["Se", "2d", "1/3", "2/3", 0.2605]], "relaxed_in": "r²SCAN", "before_relaxation": {"source": "a calculated one from the Alexandria database", "space_group": "P-3m1", "cell": {"a": 4.035, "c": 6.688}, "sites": [["Ag", "1a", 0, 0, 0], ["Lu", "1b", 0, 0, 0.5], ["Se", "2d", "1/3", "2/3", 0.2601]]}}, "notes_on_the_results": {"notes": ["Through its 6 Se, Ag shares faces with 2 Lu, edges with 6 Ag, and corners with 12 Lu. Through its 6 Se, Lu shares faces with 2 Ag, edges with 6 Lu, and corners with 12 Ag.", "Another structure of this formula, one from the Materials Project in space group P2_12_12_1, lies 3 meV per atom below the crystal, which counts as a tie, and its volume is about 3% larger.", "The relaxed crystal is itself among the listed phases, one built by analogy.", "No moments survive from a start with parallel spins.", "The band gap is indirect, from A to a point near k = (0, 0.48, 0.43). The least direct gap lies at L. Here k is in the reciprocal axes of the conventional cell."]}, "run_times": {"relaxation_and_ground_state": ["The learned potential PET-MAD, first guess at the structure, which DFT may not use (4 atoms): 7 s on 4 vCPUs (AMD EPYC).", "r²SCAN single point, 2 runs (4 atoms): 8 s (144 k-points, spin-polarised) and 13 s (450 k-points) on 4 vCPUs (Intel Xeon).", "r²SCAN relaxation (4 atoms, 144 k-points, 5 steps): 12 s on 4 vCPUs (Intel Xeon).", "r²SCAN single point with band energies, 3 runs (4 atoms, 144 k-points): from 4 s (bands at 15 k-points) to 6 s (bands at 83 k-points) on 4 vCPUs (Intel Xeon), summing to 15 s.", "Together these used 3.7 vCPU-minutes."]}}